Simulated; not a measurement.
{"formula": "SrCaCe2As4", "space_group": "P2/m", "property": "electric field gradients and quadrupole couplings", "method": {"name": "r²SCAN+rVV10", "program": "dft", "known_error": "In our tests on 74 crystals, 83 quadrupole couplings of various elements lay typically 10% from the measured ones, and within 25% four times in five, though small ones can be far off."}, "notes": ["The gradients are for atoms at rest. Vzz is the tensor's principal value of largest size. A coupling is the size of eQVzz/h, for the isotope's tabulated quadrupole moment Q (Stone, IAEA, INDC(NDS)-0833, 2021). A site's number counts its element's sites in the structure's order.", "Spin–orbit coupling is left out, which can move the gradients at and beside Ce. In our tests it moved some heavy elements' by next to nothing, and Bi's in Bi₂Se₃ by over half.", "The remaining notes are on the crystal's structure and ground state.", "r²SCAN leaves the 4f electron of trivalent Ce at the Fermi level, which can make an insulator a metal. A partly filled 4f shell has several states in r²SCAN, and a calculation can end in one that is up to 0.1 eV per atom above the lowest."], "caution": "Some of these results are doubtful; see the notes after them.", "values": {"sites": {"Sr": {"Vzz_1e21_V_per_m2": -1.58, "asymmetry": 0.11, "isotope": "87Sr", "quadrupole_coupling_size_MHz": 11.6, "highest_NQR_line_MHz": 1.94}, "Ca": {"Vzz_1e21_V_per_m2": -0.52, "asymmetry": 0.1, "isotope": "43Ca", "quadrupole_coupling_size_MHz": 0.508, "highest_NQR_line_MHz": 0.109}, "Ce1": {"Vzz_1e21_V_per_m2": null}, "Ce2": {"Vzz_1e21_V_per_m2": null}, "As1": {"Vzz_1e21_V_per_m2": 1.91, "asymmetry": 0.84, "Vzz_axis": "at 73° to its shortest bond (to Ce)", "isotope": "75As", "quadrupole_coupling_size_MHz": 14.3, "highest_NQR_line_MHz": 7.96}, "As2": {"Vzz_1e21_V_per_m2": 2.05, "asymmetry": 0.42, "Vzz_axis": "at 72° to its shortest bond (to Ce)", "isotope": "75As", "quadrupole_coupling_size_MHz": 15.4, "highest_NQR_line_MHz": 7.92}}}, "structure": {"cell": {"a": 7.357, "b": 4.269, "c": 7.393, "beta": 109.58}, "sites": [["Sr", "1a", 0, 0, 0], ["Ca", "1f", 0, 0.5, 0.5], ["Ce", "1e", 0.5, 0.5, 0], ["Ce", "1g", 0.5, 0, 0.5], ["As", "2m", 0.2709, 0, 0.7534], ["As", "2n", 0.275, 0.5, 0.2618]], "relaxed_in": "r²SCAN+rVV10", "starting_structure": "a calculated one from the Alexandria database"}, "ground_state": {"method": "r²SCAN+rVV10", "program": "dft", "energy_above_hull_meV_per_atom": 9, "magnetic_order": "none"}, "notes_on_the_results": {"notes": ["In 10²¹ V/m², Vzz comes out as +4.57 (asymmetry 0.15) at Ce1 and +4.76 (asymmetry 0.15) at Ce2. That isn't given as a value, since the f shell may be partly filled, and this calculation can't be relied on for which of its orbitals are filled.", "By Löwdin's projections, As1's p orbital along the axis of Vzz holds 1.30 electrons, and the two across it 1.31 each on average; As2's p orbital along the axis of Vzz holds 1.29 electrons, and the two across it 1.30 each on average. These counts move charge from anions to cations, so they compare only between sites with like neighbours, and to about 0.03 electron. In our tests an imbalance of under 0.2 electron followed the gradient poorly.", "Where the asymmetry is near 1, Vzz's sign and axis say little.", "The remaining notes are on the crystal's structure and ground state.", "At its size, the gap in r²SCAN+rVV10 is typically 20 to 40% too narrow, by our tests, and can be under half the real one.", "Its Ce comes out tetravalent, with no moment, which is doubtful in a compound without N, O, F or Cl: in our tests Ce was trivalent in all 30 such compounds that had a gap and a measured structure, though most of their formulas ask for that. So the real crystal, if it exists, may have moments on Ce, and then a narrower gap or none, whatever the method's usual error."]}, "run_times": {"this_property": ["r²SCAN+rVV10 single point with electric field gradients (8 atoms, 168 k-points): 37 s on 4 vCPUs (AMD EPYC).", "r²SCAN+rVV10 single point (8 atoms, 168 k-points): 41 s on 4 vCPUs (AMD EPYC).", "Together these used 5.2 vCPU-minutes."]}}